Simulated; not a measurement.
{"formula": "RbNa2TmF6", "space_group": "R3", "property": "point defect", "of": {"defect": "interstitial Tm"}, "method": {"name": "r²SCAN supercell at one k-point, searched from several starting structures in PBEsol, corrected for its size, and set against HSE06's band edges, with the 4f electrons of Tm held in the core, as many as Tm³⁺ has", "program": "VASP 6.6.1, with our DFT code for the band edges and the permittivity, and pydefect 0.10.1 for the correction", "known_error": "This sort of defect wasn't checked systematically, but donors' levels deeper than 0.1 eV were 0.4 eV from measured ones on average, and anion vacancies' 0.6 eV; any level at which the 4f shell of Tm gains or loses an electron is missing, and so is any charge that needs one; formation energies were 0.5 eV off for Schottky and Frenkel pairs, nearly all in halides, and a like calculation of neutral oxygen vacancies was 0.8 eV off."}, "notes": ["Charges from +3 to −1 were calculated, in a supercell of 60 atoms whose images lie 10.5 Å apart. There, at one mean-value k-point, away from Γ, VASP relaxed eleven defect structures with PBEsol, and then, with r²SCAN, the best at each charge that the defect held. A relaxation stops, often at its first step in the second functional, once it is predicted to gain under 4 meV more in the first or 8 meV in the second, and that gain is counted. One that runs out of steps may have up to 50 meV left. The size correction (after Kumagai and Oba) uses a static permittivity of 4.9 to 5.9 by axis.", "Each charge's spin was chosen at a k-point that splits degenerate levels, and in PBEsol unless another came close there, so a higher one may be the true one. Only its likeliest places were calculated, so a lower one may have been missed. Only the nearest neighbours are listed, so longer bonds may be left out.", "The remaining notes are on the crystal's structure and ground state.", "Tm is calculated as trivalent, with its 4f electrons held in the core, so their moment and levels are left out. Its PAW file is pslibrary's, regenerated with an added f projector that was set by agreement with VASP.", "Tm's empty 4f level may really lie below the conduction band, and narrow the gap.", "The gap in r²SCAN is usually too narrow, unless a real 4f level lies inside it."], "caution": "Some of these results are doubtful; see the notes after them.", "values": {"stable_charges": null, "transition_levels": null, "formation_energy_with_fermi_level_at_valence_band_top_eV": null, "formation_energy_with_fermi_level_in_mid_gap_eV": null}, "structure": {"cell": {"a": 5.939, "c": 15.835}, "sites": [["Rb", "3a", 0, 0, 0], ["Na", "3a", 0, 0, 0.2176], ["Na", "3a", 0, 0, 0.7309], ["Tm", "3a", 0, 0, 0.5267], ["F", "9b", 0.0112, 0.3436, 0.1335], ["F", "9b", 0.1182, 0.7482, 0.2845]], "relaxed_in": "r²SCAN", "starting_structure": "a calculated one from the Alexandria database"}, "ground_state": {"method": "r²SCAN", "program": "our DFT code", "energy_above_hull_meV_per_atom": 58, "magnetic_order_without_4f_moments": "none"}, "notes_on_the_results": {"notes": ["The band edges are HSE06's, by our DFT code, 8.5 eV apart. Aligned by the mean electrostatic potential, HSE06's valence-band top lies 1.05 eV below r²SCAN's, and its conduction-band bottom 0.28 eV above r²SCAN's, whose gap is 7.19 eV with the supercell's settings. The 4f electrons of Tm are held in the core, so any band edge, level or trapping that they would bring is left out. Unless it is said below, a deep level stays put while those edges move, so its depth changes by that edge's shift.", "The defect's levels aren't settled, since at a charge of +3, +2 and −1 the whole cell rearranged. Started from the same rearrangement, the perfect supercell gains nothing that matters in PBEsol, so the rearrangement is the defect's own, and reaches too far for this cell.", "The study goes on without counting those runs of the defect, so none of the numbers below is settled. That leaves no calculated state at a charge of +3 and −1, though one there may be stable. It may lie far lower, so any formation energy below may be far too high, and any charge beyond those that were calculated is a guess. As the Fermi level rises through the gap, the defect's charge goes from +2 to +1, then 0. (+2/+1) lies 6.68 eV above the valence-band top and 1.85 eV below the conduction-band bottom. (+1/0) lies 7.11 eV above the valence-band top and 1.42 eV below the conduction-band bottom: its electron traps itself on a pair of Tm that were 2.96 Å apart. That comes from the closed shell's own orbital, counted from the band edge, which avoids the self-interaction that spreads such a carrier. This level moves with that edge, so HSE06's shift is no part of its depth.", "At a charge of +2, with one unpaired electron and 53% of the atoms' spin on one Tm, it has 6 F at 2.14 to 2.29 Å, and one Na atom has moved 0.9 Å away from it. At a charge of +1, it has 6 F at 2.16 to 2.38 Å, and one F atom has moved 1.6 Å off its site. At a charge of 0 the defect has the trapped electron. It is shared by two Tm, which close from 2.96 to 2.77 Å and hold 54% and 39% of its orbital.", "Formation energy, not settled: −1.85 eV with the Fermi level in mid-gap (−10.37 eV at the valence-band top and 3.41 eV at the conduction-band bottom), under the conditions of growth that favour the defect most, with a chemical potential, counted from the element at 0 K, of −0.75 eV for Tm, in equilibrium with elemental Na, solid NaF from the Materials Project and solid NaTmF₄ (structure by analogy). Under the conditions that favour it least, it costs 14.44 eV more. Where the energy is below zero, the defect would form until it had moved the Fermi level. These energies put the crystal 58 meV per atom above its competing phases of other formulas, so it is taken as level with them, which narrows the chemical potentials' range or fixes them.", "At a charge of +1 the defect can capture a hole from the valence-band top, which frees 6.68 eV. Its luminescence isn't settled, since its levels aren't, so these numbers are only for information. The atoms then move, by 5.0 amu^½ Å in mass-weighted distance, and give 1.06 eV to phonons, so the emission peaks at 5.62 eV. Of that relaxation, 0.53 eV is the correction for the cell's size, mostly for the ions' polarisation beyond it. The motion and its forces are only those within the cell. By the forces that set off that motion, the phonons' mean energy is 37 meV, and so the Huang–Rhys factor is 28. That makes the band 0.47 eV wide at half its height in the cold, and 0.59 eV at 300 K. The two states' parabolas cross 7.5 eV up, which is the classical barrier to capture without light. Any error in HSE06's gap passes into these energies.", "At a charge of +3, +2, +1 and −1 at least one starting structure didn't settle, or rearranged the whole cell, and is left out.", "These further numbers aren't settled. States at a charge of +3, +2 and −1 aren't counted, since the whole cell rearranged. If they are counted, then by r²SCAN's own states, at +3, +2, +1, 0 and −1, without the trapped one, (+3/+2) lies 2.43 eV below the conduction-band bottom, (+2/+1) lies 1.54 eV below the conduction-band bottom and (+1/−1) lies 0.98 eV below the conduction-band bottom. The formation energy in mid-gap is then −3.99 eV, under the conditions of growth that favour the defect most."]}, "run_times": {"this_property": ["Our DFT code, r²SCAN single point (10 atoms, 4×4×4 k-mesh): 9 s on 4 vCPUs (Intel Xeon).", "Our DFT code, HSE06 single point with band energies (10 atoms, 50 k-points, bands at 1 k-point): 34 s on 16 vCPUs (Intel Xeon).", "Our DFT code, r²SCAN single point with band energies (10 atoms, 5×5×5 k-mesh, bands at 4 k-points): 14 s on 4 vCPUs (Intel Xeon).", "Our DFT code, r²SCAN DFPT Γ-point phonons, permittivity and Born charges with their ground state (10 atoms, 4×4×4 k-mesh): 2.7 min on 16 vCPUs (Intel Xeon).", "pydefect, finite-size charge corrections, 26 runs: 2 to 3 s each on 4 vCPUs (Intel Xeon), summing to 57 s.", "Its runs, timed or not, include those on the perfect crystal, and any on an element, but not those behind its hull of competing phases."]}}